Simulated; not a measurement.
{"formula": "HfTiSi2As2", "space_group": "P4mm", "property": "optical response and colour of a metal", "method": {"name": "r²SCAN", "program": "dft", "known_error": "In our tests on 21 metals, its reflectance near 633 nm missed the measured one by 4 percentage points in the median, but by 19 to 28 in copper, TiN and AuAl₂, and in an earlier test by 38 in VN."}, "notes": ["The spectrum is that of independent particles, without local fields or spin–orbit coupling. The free electrons' damping isn't calculated, but taken as 0.1 eV. The transitions between bands are smeared by 0.1 eV, and their lifetimes, which would smooth peaks and dips, are left out.", "A reflectance is a flat surface's at normal incidence, and the colour is that of its mirror reflection in daylight. They and ε are means over polarisations. The film is free-standing and has that mean ε, and the sunlight is AM1.5G. The sphere is far smaller than the wavelength, and a value for a range is a mean over photon energy.", "The lowest plasmon is taken as the first energy at which ε₁ rises through zero with an ε₂ under 2, or under 5 if that zero is sharp. The strongest peak of energy loss can lie far higher. Over 8 eV ε₁ often grazes zero, so the plasmon can be many eV wide, and another zero could have counted. Its energy hasn't been tested against measurement."], "structure": {"cell": {"a": 3.525, "c": 8.058}, "sites": [["Hf", "1a", 0, 0, 0], ["Ti", "1b", 0.5, 0.5, 0.4761], ["Si", "2c", 0.5, 0, 0.7286], ["As", "1a", 0, 0, 0.3633], ["As", "1b", 0.5, 0.5, 0.1323]], "relaxed_in": "r²SCAN", "starting_structure": "a calculated one from the Open Quantum Materials Database"}, "values": {"unscreened_plasma_energy_of_free_electrons_eV": 4.71, "least_unscreened_plasma_energy_over_polarisations_eV": 2.47, "polarisation_of_plasmon_and_onset": "across c", "lowest_plasmon_eV": 19.56, "interband_onset_eV": null, "reflectance_percent": {"450 nm": 52, "550 nm": 46, "633 nm": 45, "650 nm": 45}, "permittivity_at_633_nm": {"ε1": 11, "ε2": 16}, "interband_ε2": {"0.5 eV": 32, "0.75 eV": 18, "1 eV": 18, "1.25 eV": 13, "1.5 eV": 12, "2 eV": 15, "3 eV": 22, "5 eV": 15}, "colour_CIELAB": {"L*": 74, "a*": 0, "b*": -6, "C*": 6}, "sunlight_absorbed_by_an_opaque_piece_percent": 48, "daylight_through_a_10_nm_film_percent": 24, "width_of_hyperbolic_range_eV": 0.0, "absorption_of_a_small_sphere_in_water_um2_per_um3": {"400 to 700 nm": 9.0, "700 to 1350 nm": 6.3}, "mean_interband_ε2_from_800_to_2500_nm": 17}, "ground_state": {"method": "r²SCAN", "program": "dft", "energy_above_hull_meV_per_atom": 45, "magnetic_order": "none"}, "notes_on_the_results": {"notes": ["The free electrons' plasma energy is 4.71 eV (5.5 across c and 2.5 along c). The plasmon is given for light polarised across c, where the crystal conducts best. That polarisation's ε₁ first rises through zero at 1.39 eV, but with an ε₂ of 13 that is too damped to count as a plasmon. The lowest zero that is sharp, or has little loss, is the plasmon at 19.56 eV.", "Up to 8 eV, the mean ε₂ of the transitions between bands has a local peak of 24 at 2.8 eV. For light polarised across c, the ε₂ of the transitions between bands is already over 1 at 0.3 eV, the lowest energy that is looked at, so no onset is given. A clear window, in which it stays under 1 just above the plasmon, is looked for only where the plasmon lies under 5 eV.", "At 633 nm, depending on the polarisation, it reflects 44% across c and 47% along c, a contrast of 2 points by the unrounded values.", "Between 0.5 and 5 eV, a small sphere of it in water absorbs with its most prominent peak at 1.36 eV, where its cross-section for each volume is 8.1 μm² per μm³ and ε is −0.85 + 13i for the polarisation that absorbs most. By 5 eV that cross-section has risen further, to 34. The sphere's plasmon needs ε₁ near −3.5 and a small ε₂.", "From 0.40 eV to 1.38 eV, ε₁ is negative for one polarisation and positive for another, and that is the widest of several such stretches. But to count as hyperbolic it has to be larger in size than ε₂ in both, and no such range is 0.05 eV wide. Within that stretch it comes nearest at 0.91 eV, where ε is −18 + 23i across c and 13 + 16i along c."]}, "run_times": {"this_property": ["r²SCAN single point with independent-particle optics (6 atoms, 576 k-points, 80 bands, k·p interpolation between the k-points): 55 s on 4 vCPUs (AMD EPYC)."]}}